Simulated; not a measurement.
{"material": "Cu(111) on NiSi(210) (MnP structure)", "family": "metal films on silicides and a germanide", "design": {"metal": "Cu(111)", "substrate": "NiSi(210)"}, "interface": "Cu(111) on NiSi(210) (MnP structure)", "metal_structure": "fcc", "model": "A clean film on a clean face, at 0 K. It is strained to a common cell with at least six of its atoms to a layer, and never to a smaller one or a multiple of that, even where the two lattices match, so it usually meets the face at many different sites. The work of adhesion is the work to part them, or twice the metal's surface energy if that is less. The contact angle follows from it by the Young–Dupré equation.", "method": "r²SCAN+rVV10 with PAW at 450 eV, in the DFT code. The learned potential PET-MAD searched for the face's reconstruction and the film's placing, and DFT relaxed the lowest that it found, with the ceramic's lower half held and the film's outer layers rigid. There is no dipole correction. Each material's crystal and surface energy, and an insulator's band edges, were calculated once beforehand, and aren't among this design's timed runs.", "check_against_measurements": {"summary": "No measurement of wetting was found for these crystals, so the values are unchecked. On insulating oxides and halides, the same method's changes were 0.73 J/m² off, against 0.84 for predicting none.", "properties": {}}, "known_limit": "The work to part is the strained film's, while the metal's surface energy is the unstrained one. The contact angle, the cap on the work of adhesion and any interface energy therefore mix the two, and may be biased where the strain changes the film's area by over 5%, as it does in this cell. The size of that bias wasn't calculated.", "caution": "Some of these results are doubtful; see the notes after them.", "work_of_adhesion_J_per_m2": 3.14, "work_to_part_J_per_m2": 3.14, "work_to_part_before_sides_relax_J_per_m2": 3.62, "work_to_part_by_PET_MAD_J_per_m2": 2.63, "given_back_as_sides_relax_J_per_m2": {"film": 0.38, "ceramic": 0.1}, "contact_angle_degrees": 46, "metal_surface_energy_J_per_m2": 1.85, "ceramic_surface_energy_mean_of_both_faces_J_per_m2": 2.23, "first_layer_above_highest_ceramic_atom_angstrom": 1.6, "first_layer_to_nearest_ceramic_atom": {"Cu–Si": {"least_angstrom": 2.28, "mean_angstrom": 2.51, "film_atoms": 28, "film_atoms_near_the_least": 22, "near_means_within_angstrom": 0.35}, "Cu–Ni": {"least_angstrom": 2.4, "mean_angstrom": 2.64, "film_atoms": 28, "film_atoms_near_the_least": 22, "near_means_within_angstrom": 0.35}}, "in_the_top_angstrom_of_a_cell_of_the_bare_face": "2 Si and 2 Ni", "area_angstrom2": 139.9, "film_principal_strains": [-0.0366, -0.0555], "angle_as_laid_between_film_shortest_in_plane_bond_and_face_shortest_repeat_degrees": 0.0, "k_mesh": [3, 2, 1], "crystals": ["NiSi is indexed in Pnma, with a = 5.106 Å, b = 3.337 Å, c = 5.549 Å, as DFT relaxed it. It started from the Crystallography Open Database's entry 2300558, which PET-MAD relaxed first."], "structure_relaxed_by_PET_MAD": {"cell_angstrom": [[-8.403, 0.0, 0.0], [0.0, -16.647, 0.0], [0.0, 0.0, 28.688]], "elements": ["Si", "Si", "Si", "Si", "Si", "Si", "Ni", "Ni", "Ni", "Ni", "Ni", "Ni", "Ni", "Ni", "Ni", "Ni", "Ni", "Ni", "Si", "Si", "Si", "Si", "Si", "Si", "Si", "Si", "Si", "Si", "Si", "Si", "Ni", "Ni", "Ni", "Ni", "Ni", "Ni", "Ni", "Ni", "Ni", "Ni", "Ni", "Ni", "Si", "Si", "Si", "Si", "Si", "Si", "Si", "Si", "Si", "Si", "Si", "Si", "Ni", "Ni", "Ni", "Ni", "Ni", "Ni", "Ni", "Ni", "Ni", "Ni", "Ni", "Ni", "Si", "Si", "Si", "Si", "Si", "Si", "Si", "Si", "Si", "Si", "Si", "Si", "Ni", "Ni", "Ni", "Ni", "Ni", "Ni", "Ni", "Ni", "Ni", "Ni", "Ni", "Ni", "Si", "Si", "Si", "Si", "Si", "Si", "Si", "Si", "Si", "Si", "Si", "Si", "Ni", "Ni", "Ni", "Ni", "Ni", "Ni", "Ni", "Ni", "Ni", "Ni", "Ni", "Ni", "Si", "Si", "Si", "Si", "Si", "Si", "Cu", "Cu", "Cu", "Cu", "Cu", "Cu", "Cu", "Cu", "Cu", "Cu", "Cu", "Cu", "Cu", "Cu", "Cu", "Cu", "Cu", "Cu", "Cu", "Cu", "Cu", "Cu", "Cu", "Cu", "Cu", "Cu", "Cu", "Cu", "Cu", "Cu", "Cu", "Cu", "Cu", "Cu", "Cu", "Cu", "Cu", "Cu", "Cu", "Cu", "Cu", "Cu", "Cu", "Cu", "Cu", "Cu", "Cu", "Cu", "Cu", "Cu", "Cu", "Cu", "Cu", "Cu", "Cu", "Cu", "Cu", "Cu", "Cu", "Cu", "Cu", "Cu", "Cu", "Cu", "Cu", "Cu", "Cu", "Cu", "Cu", "Cu", "Cu", "Cu", "Cu", "Cu", "Cu", "Cu", "Cu", "Cu", "Cu", "Cu", "Cu", "Cu", "Cu", "Cu", "Cu", "Cu", "Cu", "Cu", "Cu", "Cu", "Cu", "Cu", "Cu", "Cu", "Cu", "Cu", "Cu", "Cu", "Cu", "Cu", "Cu", "Cu", "Cu", "Cu", "Cu", "Cu", "Cu", "Cu", "Cu", "Cu", "Cu", "Cu"], "positions_angstrom": [[-2.655, -9.069, 5.5], [-2.655, -3.52, 5.5], [-2.655, -14.618, 5.5], [-6.857, -10.354, 5.5], [-6.857, -4.805, 5.5], [-6.857, -15.903, 5.5], [-4.656, -10.072, 5.808], [-4.656, -4.523, 5.808], [-4.656, -15.621, 5.808], [-0.455, -9.351, 5.809], [-0.455, -3.802, 5.809], [-0.455, -14.899, 5.809], [-5.926, -6.468, 6.818], [-5.926, -0.919, 6.818], [-5.926, -12.017, 6.818], [-1.725, -7.406, 6.818], [-1.725, -1.857, 6.818], [-1.725, -12.954, 6.818], [-7.805, -7.725, 6.86], [-7.805, -2.176, 6.86], [-7.805, -13.274, 6.86], [-3.604, -6.148, 6.86], [-3.604, -0.599, 6.86], [-3.604, -11.697, 6.86], [-5.48, -8.696, 7.312], [-5.48, -3.147, 7.312], [-5.48, -14.245, 7.312], [-1.278, -10.728, 7.312], [-1.278, -5.179, 7.312], [-1.278, -16.276, 7.312], [-7.364, -10.035, 7.772], [-7.364, -4.486, 7.772], [-7.364, -15.584, 7.772], [-3.162, -9.387, 7.771], [-3.162, -3.838, 7.771], [-3.162, -14.936, 7.771], [-0.192, -6.595, 8.78], [-0.192, -1.046, 8.78], [-0.192, -12.144, 8.78], [-4.393, -7.278, 8.78], [-4.393, -1.729, 8.78], [-4.393, -12.827, 8.78], [-2.095, -7.86, 9.03], [-2.095, -2.312, 9.03], [-2.095, -13.409, 9.03], [-6.296, -6.013, 9.03], [-6.296, -0.464, 9.03], [-6.296, -11.562, 9.03], [-8.058, -8.788, 9.457], [-8.058, -3.239, 9.457], [-8.058, -14.337, 9.457], [-3.857, -10.633, 9.457], [-3.857, -5.084, 9.457], [-3.857, -16.181, 9.457], [-1.559, -10.053, 9.715], [-1.559, -4.504, 9.715], [-1.559, -15.602, 9.715], [-5.76, -9.368, 9.715], [-5.76, -3.819, 9.715], [-5.76, -14.917, 9.715], [-2.837, -6.598, 10.83], [-2.829, -1.038, 10.832], [-2.828, -12.146, 10.822], [-7.03, -7.285, 10.831], [-7.04, -1.726, 10.828], [-7.03, -12.825, 10.82], [-4.719, -7.902, 11.057], [-4.716, -2.322, 11.036], [-4.717, -13.431, 11.056], [-0.515, -6.002, 11.039], [-0.519, -0.423, 11.059], [-0.516, -11.539, 11.057], [-2.28, -8.79, 11.47], [-2.259, -3.229, 11.514], [-2.278, -14.338, 11.491], [-6.478, -10.632, 11.491], [-6.461, -5.093, 11.515], [-6.483, -16.18, 11.466], [-4.18, -10.067, 11.74], [-4.16, -4.51, 11.741], [-4.191, -15.592, 11.759], [0.009, -9.378, 11.758], [0.04, -3.812, 11.741], [0.017, -14.904, 11.74], [-5.397, -6.626, 12.795], [-5.416, -1.043, 12.787], [-5.396, -12.147, 12.794], [-1.216, -7.28, 12.793], [-1.196, -1.698, 12.799], [-1.194, -12.824, 12.795], [-7.317, -7.931, 13.17], [-7.342, -2.355, 13.163], [-7.306, -13.44, 13.141], [-3.143, -5.967, 13.162], [-3.114, -0.39, 13.171], [-3.104, -11.531, 13.145], [-4.952, -8.896, 13.616], [-4.906, -3.223, 13.466], [-4.942, -14.362, 13.629], [-0.739, -10.608, 13.628], [-0.703, -5.096, 13.47], [-0.751, -16.072, 13.621], [-6.851, -10.119, 13.733], [-6.771, -4.569, 13.797], [-6.828, -15.607, 13.673], [-2.627, -9.364, 13.68], [-2.572, -3.749, 13.794], [-2.65, -14.848, 13.736], [-8.117, -6.612, 14.822], [-8.045, -0.931, 14.808], [-8.066, -12.159, 14.831], [-3.844, -7.396, 14.809], [-3.916, -1.708, 14.819], [-3.869, -12.81, 14.833], [-1.552, -7.954, 15.027], [-1.643, -2.022, 15.039], [-1.617, -13.327, 15.017], [-5.84, -6.305, 15.032], [-5.754, -0.371, 15.018], [-5.818, -11.635, 15.015], [-13.072, -8.735, 16.78], [-8.802, -8.688, 16.898], [-6.752, -10.003, 16.563], [-12.974, -11.221, 16.903], [-10.928, -9.916, 16.28], [-8.88, -11.173, 16.894], [-6.74, -12.523, 16.965], [-13.08, -13.774, 16.904], [-10.941, -12.424, 16.961], [-8.764, -13.731, 16.904], [-6.715, -15.027, 16.24], [-13.004, -16.262, 16.885], [-10.953, -14.945, 16.574], [-8.87, -16.21, 16.75], [-6.749, -17.453, 17.053], [-13.06, -18.858, 17.062], [-10.944, -17.52, 16.893], [-8.692, -18.805, 16.984], [-6.499, -19.379, 15.491], [-12.885, -20.854, 15.559], [-10.837, -20.12, 16.771], [-8.687, -20.751, 15.563], [-6.644, -21.511, 16.749], [-12.899, -6.146, 16.982], [-10.702, -22.232, 15.474], [-8.873, -6.098, 17.061], [-6.745, -7.436, 16.898], [-10.953, -7.488, 17.057], [-13.839, -7.671, 18.984], [-9.636, -7.658, 19.07], [-7.511, -8.861, 18.954], [-13.833, -10.052, 18.894], [-11.739, -8.879, 18.938], [-9.636, -10.036, 18.915], [-7.516, -11.237, 18.986], [-13.808, -12.447, 19.033], [-11.706, -11.241, 19.017], [-9.605, -12.44, 19.03], [-7.51, -13.644, 19.036], [-13.844, -14.853, 18.927], [-11.723, -13.647, 19.001], [-9.638, -14.835, 18.904], [-7.543, -16.003, 18.902], [-13.847, -17.225, 19.068], [-11.719, -16.021, 18.933], [-9.645, -17.209, 18.97], [-7.592, -18.393, 19.124], [-13.974, -19.612, 19.071], [-11.786, -18.413, 19.067], [-9.747, -19.583, 19.021], [-7.686, -20.738, 18.771], [-13.943, -21.94, 19.008], [-11.885, -20.779, 18.837], [-9.762, -21.911, 19.057], [-7.575, -6.459, 19.06], [-11.782, -6.485, 19.116], [-6.185, -6.494, 21.132], [-10.386, -6.494, 21.132], [-8.285, -7.683, 21.132], [-6.185, -8.872, 21.132], [-12.487, -7.683, 21.132], [-10.386, -8.872, 21.132], [-8.285, -10.061, 21.132], [-6.185, -11.25, 21.132], [-12.487, -10.061, 21.132], [-10.386, -11.25, 21.132], [-8.285, -12.44, 21.132], [-6.185, -13.628, 21.132], [-12.487, -12.44, 21.132], [-10.386, -13.628, 21.132], [-8.285, -14.818, 21.132], [-6.185, -16.007, 21.132], [-12.487, -14.818, 21.132], [-10.386, -16.007, 21.132], [-8.285, -17.196, 21.132], [-6.185, -18.385, 21.132], [-12.487, -17.196, 21.132], [-10.386, -18.385, 21.132], [-8.285, -19.574, 21.132], [-6.185, -20.763, 21.132], [-12.487, -19.574, 21.132], [-10.386, -20.763, 21.132], [-8.285, -21.952, 21.132], [-12.487, -21.952, 21.132], [-13.187, -8.872, 23.188], [-8.986, -8.872, 23.188], [-6.885, -10.061, 23.188], [-13.187, -11.25, 23.188], [-11.086, -10.061, 23.188], [-8.986, -11.25, 23.188], [-6.885, -12.44, 23.188], [-13.187, -13.628, 23.188], [-11.086, -12.44, 23.188], [-8.986, -13.628, 23.188], [-6.885, -14.818, 23.188], [-13.187, -16.007, 23.188], [-11.086, -14.818, 23.188], [-8.986, -16.007, 23.188], [-6.885, -17.196, 23.188], [-13.187, -18.385, 23.188], [-11.086, -17.196, 23.188], [-8.986, -18.385, 23.188], [-6.885, -19.574, 23.188], [-13.187, -20.763, 23.188], [-11.086, -19.574, 23.188], [-8.986, -20.763, 23.188], [-6.885, -21.952, 23.188], [-13.187, -6.494, 23.188], [-11.086, -21.952, 23.188], [-8.986, -6.494, 23.188], [-6.885, -7.683, 23.188], [-11.086, -7.683, 23.188]]}, "structure_relaxed_by_DFT": {"cell_angstrom": [[-8.403, 0.0, 0.0], [0.0, -16.647, 0.0], [0.0, 0.0, 28.688]], "elements": ["Si", "Si", "Si", "Si", "Si", "Si", "Ni", "Ni", "Ni", "Ni", "Ni", "Ni", "Ni", "Ni", "Ni", "Ni", "Ni", "Ni", "Si", "Si", "Si", "Si", "Si", "Si", "Si", "Si", "Si", "Si", "Si", "Si", "Ni", "Ni", "Ni", "Ni", "Ni", "Ni", "Ni", "Ni", "Ni", "Ni", "Ni", "Ni", "Si", "Si", "Si", "Si", "Si", "Si", "Si", "Si", "Si", "Si", "Si", "Si", "Ni", "Ni", "Ni", "Ni", "Ni", "Ni", "Ni", "Ni", "Ni", "Ni", "Ni", "Ni", "Si", "Si", "Si", "Si", "Si", "Si", "Si", "Si", "Si", "Si", "Si", "Si", "Ni", "Ni", "Ni", "Ni", "Ni", "Ni", "Ni", "Ni", "Ni", "Ni", "Ni", "Ni", "Si", "Si", "Si", "Si", "Si", "Si", "Si", "Si", "Si", "Si", "Si", "Si", "Ni", "Ni", "Ni", "Ni", "Ni", "Ni", "Ni", "Ni", "Ni", "Ni", "Ni", "Ni", "Si", "Si", "Si", "Si", "Si", "Si", "Cu", "Cu", "Cu", "Cu", "Cu", "Cu", "Cu", "Cu", "Cu", "Cu", "Cu", "Cu", "Cu", "Cu", "Cu", "Cu", "Cu", "Cu", "Cu", "Cu", "Cu", "Cu", "Cu", "Cu", "Cu", "Cu", "Cu", "Cu", "Cu", "Cu", "Cu", "Cu", "Cu", "Cu", "Cu", "Cu", "Cu", "Cu", "Cu", "Cu", "Cu", "Cu", "Cu", "Cu", "Cu", "Cu", "Cu", "Cu", "Cu", "Cu", "Cu", "Cu", "Cu", "Cu", "Cu", "Cu", "Cu", "Cu", "Cu", "Cu", "Cu", "Cu", "Cu", "Cu", "Cu", "Cu", "Cu", "Cu", "Cu", "Cu", "Cu", "Cu", "Cu", "Cu", "Cu", "Cu", "Cu", "Cu", "Cu", "Cu", "Cu", "Cu", "Cu", "Cu", "Cu", "Cu", "Cu", "Cu", "Cu", "Cu", "Cu", "Cu", "Cu", "Cu", "Cu", "Cu", "Cu", "Cu", "Cu", "Cu", "Cu", "Cu", "Cu", "Cu", "Cu", "Cu", "Cu", "Cu", "Cu", "Cu", "Cu", "Cu"], "positions_angstrom": [[-2.655, -9.069, 5.5], [-2.655, -3.52, 5.5], [-2.655, -14.618, 5.5], [-6.857, -10.354, 5.5], [-6.857, -4.805, 5.5], [-6.857, -15.903, 5.5], [-4.656, -10.072, 5.808], [-4.656, -4.523, 5.808], [-4.656, -15.621, 5.808], [-0.455, -9.351, 5.809], [-0.455, -3.802, 5.809], [-0.455, -14.899, 5.809], [-5.926, -6.468, 6.818], [-5.926, -0.919, 6.818], [-5.926, -12.017, 6.818], [-1.725, -7.406, 6.818], [-1.725, -1.857, 6.818], [-1.725, -12.954, 6.818], [-7.805, -7.725, 6.86], [-7.805, -2.176, 6.86], [-7.805, -13.274, 6.86], [-3.604, -6.148, 6.86], [-3.604, -0.599, 6.86], [-3.604, -11.697, 6.86], [-5.48, -8.696, 7.312], [-5.48, -3.147, 7.312], [-5.48, -14.245, 7.312], [-1.278, -10.728, 7.312], [-1.278, -5.179, 7.312], [-1.278, -16.276, 7.312], [-7.364, -10.035, 7.772], [-7.364, -4.486, 7.772], [-7.364, -15.584, 7.772], [-3.162, -9.387, 7.771], [-3.162, -3.838, 7.771], [-3.162, -14.936, 7.771], [-0.192, -6.595, 8.78], [-0.192, -1.046, 8.78], [-0.192, -12.144, 8.78], [-4.393, -7.278, 8.78], [-4.393, -1.729, 8.78], [-4.393, -12.827, 8.78], [-2.095, -7.86, 9.03], [-2.095, -2.312, 9.03], [-2.095, -13.409, 9.03], [-6.296, -6.013, 9.03], [-6.296, -0.464, 9.03], [-6.296, -11.562, 9.03], [-8.058, -8.788, 9.457], [-8.058, -3.239, 9.457], [-8.058, -14.337, 9.457], [-3.857, -10.633, 9.457], [-3.857, -5.084, 9.457], [-3.857, -16.181, 9.457], [-1.559, -10.053, 9.715], [-1.559, -4.504, 9.715], [-1.559, -15.602, 9.715], [-5.76, -9.368, 9.715], [-5.76, -3.819, 9.715], [-5.76, -14.917, 9.715], [-2.828, -6.588, 10.825], [-2.823, -1.034, 10.832], [-2.825, -12.14, 10.82], [-7.024, -7.288, 10.834], [-7.03, -1.735, 10.824], [-7.027, -12.83, 10.819], [-4.714, -7.899, 11.049], [-4.705, -2.336, 11.028], [-4.716, -13.433, 11.049], [-0.503, -5.988, 11.029], [-0.512, -0.423, 11.047], [-0.514, -11.535, 11.05], [-2.287, -8.79, 11.467], [-2.261, -3.236, 11.514], [-2.286, -14.336, 11.492], [-6.488, -10.633, 11.492], [-6.463, -5.086, 11.516], [-6.489, -16.181, 11.463], [-4.194, -10.063, 11.729], [-4.158, -4.519, 11.734], [-4.194, -15.595, 11.749], [0.008, -9.373, 11.75], [0.043, -3.803, 11.734], [0.009, -14.906, 11.726], [-5.398, -6.623, 12.784], [-5.42, -1.053, 12.765], [-5.409, -12.152, 12.787], [-1.216, -7.27, 12.766], [-1.195, -1.697, 12.781], [-1.206, -12.818, 12.787], [-7.314, -7.933, 13.155], [-7.329, -2.358, 13.157], [-7.305, -13.464, 13.122], [-3.127, -5.962, 13.158], [-3.111, -0.387, 13.15], [-3.102, -11.507, 13.122], [-4.964, -8.892, 13.62], [-4.914, -3.222, 13.464], [-4.951, -14.351, 13.625], [-0.75, -10.617, 13.628], [-0.714, -5.1, 13.465], [-0.762, -16.074, 13.617], [-6.866, -10.116, 13.731], [-6.774, -4.566, 13.801], [-6.829, -15.62, 13.657], [-2.631, -9.351, 13.666], [-2.569, -3.749, 13.799], [-2.664, -14.851, 13.731], [-8.108, -6.619, 14.782], [-8.045, -0.938, 14.765], [-8.052, -12.188, 14.79], [-3.847, -7.378, 14.77], [-3.903, -1.699, 14.775], [-3.851, -12.782, 14.789], [-1.576, -7.892, 14.99], [-1.644, -1.988, 15.007], [-1.612, -13.335, 14.999], [-5.846, -6.316, 15.009], [-5.768, -0.42, 14.989], [-5.813, -11.632, 14.998], [-13.064, -8.757, 16.71], [-8.812, -8.698, 16.826], [-6.747, -10.012, 16.589], [-12.96, -11.22, 16.866], [-10.912, -9.946, 16.195], [-8.867, -11.172, 16.843], [-6.733, -12.513, 16.931], [-13.072, -13.75, 16.856], [-10.931, -12.412, 16.922], [-8.756, -13.71, 16.873], [-6.706, -14.97, 16.148], [-13.021, -16.221, 16.826], [-10.952, -14.916, 16.609], [-8.863, -16.17, 16.682], [-6.778, -17.397, 17.01], [-13.1, -18.763, 17.003], [-10.948, -17.461, 16.839], [-8.708, -18.777, 16.944], [-6.582, -19.414, 15.537], [-12.965, -20.83, 15.566], [-10.922, -20.003, 16.734], [-8.764, -20.757, 15.556], [-6.727, -21.585, 16.731], [-12.916, -6.162, 16.944], [-10.788, -22.181, 15.533], [-8.899, -6.159, 17.004], [-6.745, -7.47, 16.85], [-10.976, -7.526, 17.017], [-13.828, -7.678, 18.926], [-9.63, -7.669, 19.02], [-7.51, -8.872, 18.891], [-13.83, -10.057, 18.862], [-11.735, -8.893, 18.896], [-9.636, -10.044, 18.862], [-7.513, -11.244, 18.946], [-13.802, -12.452, 18.99], [-11.704, -11.248, 18.974], [-9.601, -12.444, 18.985], [-7.505, -13.647, 18.986], [-13.839, -14.853, 18.874], [-11.715, -13.651, 18.95], [-9.63, -14.84, 18.872], [-7.536, -16.0, 18.874], [-13.836, -17.226, 19.016], [-11.714, -16.026, 18.887], [-9.628, -17.216, 18.913], [-7.571, -18.398, 19.06], [-13.944, -19.614, 19.009], [-11.767, -18.421, 18.997], [-9.729, -19.593, 18.976], [-7.662, -20.745, 18.793], [-13.929, -21.946, 18.969], [-11.865, -20.792, 18.803], [-9.74, -21.924, 19.0], [-7.563, -6.472, 18.996], [-11.768, -6.493, 19.056], [-6.186, -6.498, 21.073], [-10.388, -6.498, 21.073], [-8.287, -7.687, 21.073], [-6.186, -8.876, 21.073], [-12.488, -7.687, 21.073], [-10.388, -8.876, 21.073], [-8.287, -10.065, 21.073], [-6.186, -11.254, 21.073], [-12.488, -10.065, 21.073], [-10.388, -11.254, 21.073], [-8.287, -12.444, 21.073], [-6.186, -13.632, 21.073], [-12.488, -12.444, 21.073], [-10.388, -13.632, 21.073], [-8.287, -14.822, 21.073], [-6.186, -16.011, 21.073], [-12.488, -14.822, 21.073], [-10.388, -16.011, 21.073], [-8.287, -17.2, 21.073], [-6.186, -18.389, 21.073], [-12.488, -17.2, 21.073], [-10.388, -18.389, 21.073], [-8.287, -19.578, 21.073], [-6.186, -20.767, 21.073], [-12.488, -19.578, 21.073], [-10.388, -20.767, 21.073], [-8.287, -21.956, 21.073], [-12.488, -21.956, 21.073], [-13.189, -8.876, 23.129], [-8.987, -8.876, 23.129], [-6.887, -10.065, 23.129], [-13.189, -11.254, 23.129], [-11.088, -10.065, 23.129], [-8.987, -11.254, 23.129], [-6.887, -12.444, 23.129], [-13.189, -13.632, 23.129], [-11.088, -12.444, 23.129], [-8.987, -13.632, 23.129], [-6.887, -14.822, 23.129], [-13.189, -16.011, 23.129], [-11.088, -14.822, 23.129], [-8.987, -16.011, 23.129], [-6.887, -17.2, 23.129], [-13.189, -18.389, 23.129], [-11.088, -17.2, 23.129], [-8.987, -18.389, 23.129], [-6.887, -19.578, 23.129], [-13.189, -20.767, 23.129], [-11.088, -19.578, 23.129], [-8.987, -20.767, 23.129], [-6.887, -21.956, 23.129], [-13.189, -6.498, 23.129], [-11.088, -21.956, 23.129], [-8.987, -6.498, 23.129], [-6.887, -7.687, 23.129], [-11.088, -7.687, 23.129]]}, "notes_on_the_results": {"warnings": ["The first layer has been pulled out of shape. For 4 of its 28 Cu, the nearest atom of the film's other layers is 3.42 to 3.63 Å away, against 2.48 Å as it was laid. Parting the film just behind that layer wasn't calculated.", "In every placing that PET-MAD tried, some atom left its layer, so this interface is not abrupt."]}, "run_times": ["search of a film's placings with PET-MAD (232 atoms): 290 s on 16 vCPUs (AMD EPYC).", "r²SCAN+rVV10 relaxation of a slab (232 atoms): 374 s on 60 vCPUs (Intel Xeon).", "r²SCAN+rVV10 relaxation of a slab, 5 runs (112 to 120 atoms): 83 to 3,709 s each on 16 vCPUs (AMD EPYC, Intel Xeon)."]}